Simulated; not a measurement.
{"formula": "Tl2HBr3", "space_group": "C2/c", "property": "relaxed structure and formation energy", "method": {"name": "r²SCAN+rVV10", "program": "our DFT code"}, "notes": ["A learned potential took the relaxation's first steps, and DFT finished it. No distortion of lower symmetry was looked for, except any that an order of spins or orbitals brings, so the crystal may be unstable against one.", "The values with spin–orbit coupling rest on a further run, with no atom moved. All the others leave it out. In our tests on six compounds, our DFT code and VASP differed by 0.01 eV per atom on average in the coupling's effect on the formation energy.", "The hull is built from a list of measured and predicted phases of these elements, in the same method. Most of those were relaxed by a learned potential and then loosely by DFT, which in a few left the potential's cell as it was.", "Without spin–orbit coupling, which lowers free atoms of Tl, Pb, Bi and Po, the cohesive energy is too high.", "A label such as Br1 counts that element's sites, in the structure's order.", "The formation energy is relative to hcp Tl, H₂ molecules and solid Br₂.", "Our list of phases has no other structure of this formula, so none was compared.", "Without spin–orbit coupling, the gap in r²SCAN+rVV10 of a halide of Tl or Pb is typically about 10% too narrow.", "With spin–orbit coupling a gap in r²SCAN+rVV10 is usually too narrow, so it needn't be nearer the real one than the gap without."], "structure": {"cell": {"a": 10.662, "b": 8.275, "c": 8.771, "beta": 115.78}, "sites": [["Tl", "8f", 0.1578, 0.1918, 0.1458], ["H", "4e", 0, 0.4606, 0.25], ["Br", "4e", 0, 0.8998, 0.25], ["Br", "8f", 0.1417, 0.4437, 0.4399]], "relaxed_in": "r²SCAN+rVV10", "before_relaxation": {"source": "a calculated one from the Alexandria database", "space_group": "C2/c", "cell": {"a": 11.977, "b": 8.571, "c": 8.708, "beta": 117.01}, "sites": [["Tl", "8f", 0.1546, 0.1837, 0.1455], ["H", "4e", 0, 0.472, 0.25], ["Br", "4e", 0, 0.933, 0.25], ["Br", "8f", 0.1416, 0.4614, 0.43]]}}, "values": {"formation_energy_eV_per_atom": -0.698, "energy_above_hull_meV_per_atom": 32, "cohesive_energy_eV_per_atom": 2.61, "band_gap_eV": 2.95, "gap_is_direct": true, "least_direct_gap_eV": 2.95, "density_g_per_cm3": 6.19, "volume_Å3_per_atom": 29.03, "magnetic_order": "none", "formation_energy_with_spin_orbit_eV_per_atom": -0.639, "band_gap_with_spin_orbit_eV": 2.68, "least_direct_gap_with_spin_orbit_eV": 2.68, "dimensions_of_bonding": 3, "is_polar": false, "nearest_neighbours_Å": {"H–Br": 1.7, "Tl–Br": 3.22}, "neighbours": {"Tl": "8 Br at 3.22 to 3.77 Å", "H": "2 Br at 1.70 Å (171° apart)", "Br1": "6 Tl (2 at 3.22, 2 at 3.29 and 2 at 3.77 Å)", "Br2": "1 H at 1.70 Å and 5 Tl at 3.28 to 3.61 Å"}, "shortest_distances_of_other_pairs_Å": {"Tl–Tl": 3.96}, "lowest_mixture_of_other_formulas": [{"formula": "TlHBr2", "space_group": "I4/mcm", "share_of_atoms": 0.667, "formation_energy_eV_per_atom": -0.617, "structure_is_from": "Alexandria"}, {"formula": "TlBr", "space_group": "Pm-3m", "share_of_atoms": 0.333, "formation_energy_eV_per_atom": -0.954, "structure_is_from": "the Materials Project"}], "energy_above_that_mixture_meV_per_atom": 32}, "notes_on_the_results": {"notes": ["Through its 8 Br, Tl shares faces with 4 Tl, edges with 7 Tl, and corners with 8 Tl.", "No moments survive from a start with parallel spins.", "The band gap is direct, at the zone-boundary point k = (1, 0, 0). Here k is in the reciprocal axes of the conventional cell."], "on_the_method": {"known_error": "On compounds with a large volume per atom in our tests, it missed measured formation enthalpies by 0.06 eV per atom and volumes by 1.7% on average. Its competing phases and elements may have used any of our builds. Put on one zero, their energies agreed within 0.13 meV per atom in nine of ten, but about one magnetic run in fifty ended in another state."}}, "run_times": {"relaxation_and_ground_state": ["The learned potential PET-MAD, first guess at the structure, which DFT may not use (12 atoms): 13 s on 4 vCPUs (Intel Xeon).", "Our DFT code, r²SCAN+rVV10 single point, 2 runs (12 atoms): 6 s (18 k-points) and 18 s (36 k-points, spin-polarised) on 4 vCPUs (Intel Xeon).", "Our DFT code, r²SCAN+rVV10 relaxation, 3 runs (12 atoms): from 4 s (32 k-points, 4 steps) to 13 s (36 k-points, 8 steps) on 16 vCPUs, summing to 27 s.", "Our DFT code, r²SCAN+rVV10 single point with band energies (12 atoms, 32 k-points, bands at 61 k-points): 7 s on 16 vCPUs (Intel Xeon).", "Our DFT code, r²SCAN+rVV10 single point with band energies (12 atoms, 32 k-points, bands at 5 k-points): 12 s on 4 vCPUs (Intel Xeon).", "Our DFT code, r²SCAN+rVV10+SOC single point with band energies, 2 runs (12 atoms, 18 k-points): 4 s (bands at 9 k-points) and 25 s (with a search for the band edges over many further k-points) on 16 vCPUs.", "Together these used 20 vCPU-minutes."]}}